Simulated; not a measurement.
{"formula": "In2Ga3", "space_group": "R-3m", "property": "plasma frequency and Fermi velocity", "method": {"name": "r²SCAN", "program": "The DFT code and BoltzTraP2 26.3.1", "known_error": "In our tests on 28 metals, its plasma frequencies missed the measured ones by 13% in the median and were mostly too high, most of all in the magnets Fe and FeSn, at 1.7 and 2.6 times the measured."}, "notes": ["BoltzTraP2 interpolated the bands from 1887 irreducible k-points. The sums over the Fermi surface are at 300 K, without spin–orbit coupling. The plasma frequency is Drude's, unscreened. All electrons are taken to have one mean free path λ, which isn't calculated. Correlations that make electrons heavier are left out."], "values": {"plasma_frequency_eV": 8.21, "rms_fermi_velocity_1e5_m_per_s": 11.9, "resistivity_times_mean_free_path_1e-16_ohm_m2": 8.98, "lowest_plasma_frequency_eV": 7.46, "highest_plasma_frequency_eV": 8.56, "resistivity_times_mean_free_path_along_best_axis_1e-16_ohm_m2": 8.39, "resistivity_times_mean_free_path_along_worst_axis_1e-16_ohm_m2": 10.5}, "structure": {"cell": {"a": 5.666, "c": 23.216}, "sites": [["In", "6c", 0, 0, 0.066], ["In", "6c", 0, 0, 0.3377], ["Ga", "18h", 0.1634, 0.8366, 0.2154]], "relaxed_in": "r²SCAN", "starting_structure": "a calculated one, made by putting other elements into a structure from the Materials Project or the Crystallography Open Database and relaxing it with the learned potential PET-OMat"}, "ground_state": {"method": "r²SCAN", "program": "dft", "energy_above_hull_meV_per_atom": 87, "magnetic_order": "none"}, "notes_on_the_results": {"notes": ["The plasma frequency is 8.56 eV in the ab plane and 7.46 along c, with a root mean square of 8.21. On their own k-mesh, these sums have 0.39 states per eV and atom at the Fermi level.", "The resistivity times λ is 8.39 × 10⁻¹⁶ Ω m² in the ab plane and 10.5 along c, with a harmonic mean of 8.98.", "The remaining notes are on the crystal's structure and ground state.", "Another structure of this formula, one from Alexandria in space group R-3m too but with its atoms arranged differently, lies 9 meV per atom below the crystal."]}, "run_times": {"this_property": ["r²SCAN single point with band energies (10 atoms, 196 k-points, bands at 40 k-points): 13 s on 4 vCPUs (AMD EPYC).", "r²SCAN single point with band energies, 6 runs (10 atoms, 196 k-points): from 9 s (bands at 132 k-points) to 57 s (bands at 1,887 k-points) on 16 vCPUs, summing to 2.4 min.", "BoltzTraP2, band interpolation and Boltzmann transport, 4 runs (10 atoms): from 15 s (8 bands, 132 irreducible k-points) to 36 s (9 bands, 1,887 irreducible k-points) on 4 vCPUs (AMD EPYC), summing to 90 s.", "Together these used 45 vCPU-minutes."]}}